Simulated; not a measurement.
{"formula": "Sr3MnBr8", "space_group": "C222", "property": "refractive index and optical absorption", "method": {"name": "r²SCAN+U+rVV10 by independent particles, moved to HSE06's gap, without excitons, local fields, phonons or spin–orbit coupling", "program": "dft", "known_error": "We have no test on magnets, and in our tests on 54 other crystals with direct gaps over 1.2 eV, it missed the refractive index measured below the gap by 3% on average."}, "notes": ["In a magnet one shift for all transitions is crude, and those within an ion's own shell, which colour many such crystals, are missing.", "The onsets share the error of HSE06's gap. We have no test on such salts of divalent manganese, and in our tests on ten ionic halides without moments, to which it gave 4 to 6 eV, HSE06 was 1.1 to 2.6 eV narrower than the measured band gap.", "The remaining notes are on the crystal's structure and ground state.", "In our tests on five chlorides and bromides, the gap in r²SCAN with a U was up to 1.5 eV too narrow.", "r²SCAN+U+rVV10 can choose the wrong magnetic order, or give one to a crystal that really has none."], "caution": "The crystal's structure or ground state is in some doubt; see the notes after the results.", "values": {"refractive_index_at_long_wavelengths": 1.72, "electronic_permittivity": 2.95, "refractive_index_at_589_nm": 1.75, "refractive_index_at_589_nm_by_polarisation": {"along a": 1.74, "along b": 1.75, "along c": 1.76}, "birefringence_at_long_wavelengths": 0.018, "birefringence_at_589_nm": 0.02, "abbe_number": 34, "onset_of_direct_absorption_at_1_per_μm_eV": 5.62, "onset_above_band_gap_eV": 0.68, "onset_of_direct_absorption_at_10_per_μm_eV": 5.92, "direct_absorption_at_589_nm_per_μm": 0, "efficiency_of_an_ideal_solar_cell_0.5_μm_thick_by_direct_absorption_percent": 0.0}, "structure": {"cell": {"a": 8.427, "b": 12.406, "c": 8.512}, "sites": [["Sr", "2a", 0, 0, 0], ["Sr", "4k", 0.25, 0.25, 0.7441], ["Mn", "2d", 0, 0, 0.5], ["Br", "4g", 0, 0.2442, 0], ["Br", "4h", 0, 0.217, 0.5], ["Br", "8l", 0.2324, 0.005, 0.7265]], "relaxed_in": "r²SCAN+U+rVV10 (U = 1.7 eV on Mn)", "starting_structure": "a calculated one from the Alexandria database"}, "ground_state": {"method": "r²SCAN+U+rVV10", "program": "dft", "energy_above_hull_meV_per_atom": 84, "magnetic_order": "ferromagnetic", "kind_of_order_is_decided_in_this_method": false}, "notes_on_the_results": {"notes": ["Every transition is moved up by 0.67 eV, which makes the least direct gap 4.94 eV, as in HSE06. That is also its band gap.", "The transition across r²SCAN+U+rVV10's least direct gap, at Γ, is forbidden or nearly so: its Kane energy 2|p|²/m is under 0.01 eV. The first transition at that point whose mean Kane energy is 1 eV or more lies 0.70 eV higher.", "Direct absorption that is under 1 per μm, but can still matter in a thick piece, begins at the least direct gap of 4.94 eV.", "The polarisations' onsets lie close together: their spread, from where one reaches 1 per μm to where all do, is 0.07 eV.", "Up to 12 eV, the mean ε₂, smoothed by 0.1 eV, has a peak of 4.7 at 9.0 eV.", "The remaining notes are on the crystal's structure and ground state.", "The magnetic order is undecided, since the lowest states are too close to rank with confidence. The spins lie 7.5 Å or more apart and hardly couple, so they would be paramagnetic at all but the lowest temperatures.", "The gap depends on the order: in r²SCAN+U+rVV10 and on the same k-points, another state, with opposed spins and no net moment, has a gap that is 0.18 eV wider."]}, "run_times": {"this_property": ["HSE06 single point with band energies (12 atoms, 3×3×3 k-mesh, bands at 6 k-points, spin-polarised): 91 s on 16 vCPUs (Intel Xeon).", "r²SCAN+U+rVV10 single point with independent-particle optics (12 atoms, 128 k-points, 64-point k-mesh for the optics, 149 bands, k·p interpolation between the k-points, spin-polarised): 97 s on 16 vCPUs (Intel Xeon).", "r²SCAN+U+rVV10 single point with independent-particle optics (12 atoms, 128 k-points, 1 k-point for the optics, 55 empty bands, spin-polarised): 83 s on 16 vCPUs (Intel Xeon).", "Together these used 72 vCPU-minutes."]}}